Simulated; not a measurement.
{"formula": "SrHgPaBr6", "space_group": "P-31c", "property": "Bader charges", "method": {"name": "r²SCAN+rVV10, with Bader's analysis of the density", "program": "our DFT code", "known_error": "In our tests on over 100 crystals, our DFT code's and VASP's mean charges of an element differed by 0.01 e in the median, and by about 0.3 e at most, in perchlorates, where our DFT code's match a calculation with all the electrons."}, "notes": ["A Bader charge is not an oxidation state: in a salt it's usually smaller, and in an alloy it also counts how the atoms share the space.", "Our own script averages the atoms' charges, and gives any maximum of the density on a bond between two like atoms of a non-metal or metalloid to those atoms.", "The values leave out spin–orbit coupling.", "The remaining notes are on the crystal's structure and ground state.", "Few compounds of Pa have been made, so a missing competing phase is likelier than usual.", "A partly filled 5f shell has several states in r²SCAN, and a calculation can end in one that is up to 0.1 eV per atom above the lowest, with another gap and another ranking of the magnetic orders.", "r²SCAN puts the filled 5f levels of protactinium too high and the empty ones too low, so the real gap may be much wider than r²SCAN's, as it was by 1.5 to 2 eV in our tests of three dioxides.", "With spin–orbit coupling a gap in r²SCAN+rVV10 is usually too narrow, so it needn't be nearer the real one than the gap without.", "r²SCAN+rVV10 can choose the wrong magnetic order, or give one to a crystal that really has none."], "caution": "The crystal's structure or ground state is in some doubt; see the notes after the results.", "structure": {"cell": {"a": 7.751, "c": 13.992}, "sites": [["Sr", "2c", "1/3", "2/3", 0.25], ["Hg", "2b", 0, 0, 0], ["Pa", "2d", "2/3", "1/3", 0.25], ["Br", "12i", 0.0231, 0.3948, 0.6313]], "relaxed_in": "r²SCAN+rVV10", "starting_structure": "a calculated one from the Alexandria database"}, "values": {"mean_charges_e": {"Sr": 1.6, "Hg": 0.02, "Pa": 2.32, "Br": -0.66}, "mean_basin_volumes_Å3": {"Sr": 20.0, "Hg": 44.0, "Pa": 21.0, "Br": 43.2}}, "ground_state": {"method": "r²SCAN+rVV10", "program": "our DFT code", "energy_above_hull_meV_per_atom": 103, "magnetic_order": "ferromagnetic", "kind_of_order_is_decided_in_this_method": false}, "notes_on_the_results": {"notes": ["The basins leave out 6% of the cell, where the density is under 0.001 electrons per bohr³.", "The remaining notes are on the crystal's structure and ground state.", "The crystal's relaxation moved far from the starting structure.", "The crystal's strongest bonds, judged by their lengths, formed layers before its relaxation, and now form a three-dimensional network.", "The ground state's moments on protactinium are the spins alone, without the orbital moments that spin–orbit coupling brings. The real moments on protactinium, and their order, may be quite different, or they may vanish.", "The magnetic order is undecided, since the lowest states are too close to rank with confidence. The spins lie 7.8 Å or more apart and hardly couple, so they would be paramagnetic at all but the lowest temperatures."]}, "run_times": {"this_property": ["Our DFT code, r²SCAN+rVV10 single point with Bader charges (18 atoms, 75 k-points, spin-polarised): 45 s on 16 vCPUs (Intel Xeon)."]}}